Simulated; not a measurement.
{"material": "Mg₀.₃₇₅Zn₀.₆₂₅O/ZnO on In₀.₀₆₂₅Ga₀.₉₃₇₅N(0001)", "family": "junctions of wurtzite nitrides and oxides", "design": {"substrate": "In0.0625Ga0.9375N", "face": "0001", "first": "Mg0.375Zn0.625O", "second": "ZnO"}, "junction": "Mg₀.₃₇₅Zn₀.₆₂₅O/ZnO on In₀.₀₆₂₅Ga₀.₉₃₇₅N(0001)", "substrate": "In0.0625Ga0.9375N", "face": "0001", "method": "VASP. Each layer is strained to the substrate's lattice and relaxed in r²SCAN+rVV10. Its band edges are HSE06's, plus the shift that spin–orbit coupling gives the valence edge in r²SCAN. A superlattice of the two, relaxed in r²SCAN, lines them up. An alloy's conduction edge is the centre of its lowest unfolded valley.", "check_against_measurements": {"summary": "Against ten measured wurtzite junctions, all with GaN or ZnO as one side, changes in the barrier for holes were worse than predicting none. That comes from ScAlN on GaN, which missed a second-hand value (Jin et al., 2020, as quoted by Lonergan et al., 2026) by 0.79 eV. Our DFT code gives the same barrier within 0.01, and the cause is unchecked. Scandium was left out of these rules after that was seen. The other nine missed by 0.07 on average, where their measured barriers average only 0.11 and none is over 0.25, so they miss the bar too. Of four barriers for electrons, two came out at about half the measured value, and one at over twice it. Larger barriers are unchecked, and the gaps weren't scored.", "properties": {"barrier for electrons": {"bar": "missed, with only four measured junctions against the six needed, which were 0.18 eV off on barriers that average 0.33", "least_change_taken_as_resolved": "0.35 eV"}, "barrier for holes": {"bar": "missed, with an error in a change of 0.25 eV, or 0.09 without one junction with scandium, where predicting no change has 0.17 and the bar is half of that", "least_change_taken_as_resolved": "0.35 eV"}}, "failed": {"barrier for holes, counting one junction with scandium, which was then left out of the family": "an error in a change of 0.25 eV, against a bar of 0.09 and 0.17 for predicting no change"}}, "limits": "The atoms are at rest and the interfaces abrupt. Each layer is taken as coherent and uniform, whether or not it could be grown so. This method's gaps are mostly too small, by up to about 0.3 eV in cubic III–V compounds, 0.5 in cubic II–VI ones and 0.9 in ZnO, so it can close a narrow gap that is really open. On this polar face the layers' polarisation gives them fields. The barriers are the steps at the interfaces, without those. An alloy's small cell can split its top valence bands without any strain, which lifts its valence edge. The small cell also mixes the valleys, so the conduction edge can lie 0.3 eV above the cell's lowest level, and is then uncertain by about 0.1. The line-up is the mean over two cuts of the alloy's cell, of which the first is shown.", "definition": "A barrier is the step in energy that a carrier meets in passing from the first layer into the second, as the mean of the superlattice's two interfaces. For electrons it is the second layer's conduction edge less the first's, and for holes the first layer's valence edge less the second's.", "barriers_eV": {"HSE06": {"electrons": -0.518, "holes": -0.342}, "HSE06 with spin–orbit coupling": {"electrons": -0.518, "holes": -0.353}}, "alignment_as_calculated": "of type I, with both carriers in the second layer", "fields_along_0001_in_the_superlattices_layers_MV_per_cm": [1.3, -0.8], "first_layer": {"material": "Mg0.375Zn0.625O", "cell": "one special quasirandom structure of 32 atoms", "unstrained_a_by_Vegards_law_A": 3.231, "mean_strain_in_plane_percent": -0.84, "strain_along_growth_axis_percent": 0.3, "mean_tensile_stress_in_plane_GPa": -2.6, "mean_bond_lengths_A": {"Mg–O": 1.951, "Zn–O": 1.967}, "band_gap_eV": {"HSE06": 3.347, "HSE06 with spin–orbit coupling": 3.339}, "HSE06_valleys_above_conduction_edge_eV": {"Γ": [0.0], "U": [4.42, 4.41, 4.42], "M": [5.15, 5.14, 5.14], "K": [5.83]}, "r2SCAN_splitting_of_top_two_valence_bands_by_strain_and_the_cells_low_symmetry_eV": 0.036, "structure_before_relaxing": {"cell_A": [[6.408, 0.0, 0.0], [-3.204, 5.549, 0.0], [0.0, 0.0, 10.469]], "symbols": ["Mg", "O", "Zn", "O", "Zn", "O", "Mg", "O", "Zn", "O", "Mg", "O", "Zn", "O", "Zn", "O", "Zn", "O", "Zn", "O", "Zn", "O", "Mg", "O", "Zn", "O", "Zn", "O", "Mg", "O", "Mg", "O"], "positions_A": [[0.0, 1.85, 1.309], [0.0, 1.85, 3.271], [1.602, 0.925, 3.926], [1.602, 0.925, 0.654], [0.0, 1.85, 6.543], [0.0, 1.85, 8.506], [1.602, 0.925, 9.16], [1.602, 0.925, 5.889], [-1.602, 4.625, 1.309], [-1.602, 4.625, 3.271], [0.0, 3.7, 3.926], [0.0, 3.7, 0.654], [-1.602, 4.625, 6.543], [-1.602, 4.625, 8.506], [0.0, 3.7, 9.16], [0.0, 3.7, 5.889], [3.204, 1.85, 1.309], [3.204, 1.85, 3.271], [4.806, 0.925, 3.926], [4.806, 0.925, 0.654], [3.204, 1.85, 6.543], [3.204, 1.85, 8.506], [4.806, 0.925, 9.16], [4.806, 0.925, 5.889], [1.602, 4.625, 1.309], [1.602, 4.625, 3.271], [3.204, 3.7, 3.926], [3.204, 3.7, 0.654], [1.602, 4.625, 6.543], [1.602, 4.625, 8.506], [3.204, 3.7, 9.16], [3.204, 3.7, 5.889]]}, "structure_after_relaxing": {"cell_A": [[6.408, 0.0, 0.0], [-3.204, 5.549, 0.0], [0.0, 0.0, 10.447]], "symbols": ["Mg", "O", "Zn", "O", "Zn", "O", "Mg", "O", "Zn", "O", "Mg", "O", "Zn", "O", "Zn", "O", "Zn", "O", "Zn", "O", "Zn", "O", "Mg", "O", "Zn", "O", "Zn", "O", "Mg", "O", "Mg", "O"], "positions_A": [[0.0, 1.841, 1.297], [-0.001, 1.863, 3.254], [1.584, 0.924, 3.924], [1.589, 0.93, 0.63], [-0.009, 1.869, 6.544], [-0.002, 1.843, 8.517], [1.609, 0.924, 9.114], [1.596, 0.922, 5.899], [-1.606, 4.635, 1.294], [-1.597, 4.624, 3.269], [-0.006, 3.698, 3.905], [0.003, 3.691, 0.672], [-1.592, 4.605, 6.535], [-1.608, 4.623, 8.507], [0.014, 3.712, 9.137], [0.011, 3.705, 5.862], [3.202, 1.835, 1.297], [3.199, 1.843, 3.271], [4.818, 0.933, 3.922], [4.816, 0.928, 0.638], [3.209, 1.853, 6.535], [3.204, 1.849, 8.508], [4.797, 0.922, 9.123], [4.808, 0.917, 5.896], [1.606, 4.636, 1.312], [1.594, 4.624, 3.287], [3.209, 3.701, 3.91], [3.201, 3.696, 0.642], [1.597, 4.621, 6.518], [1.619, 4.631, 8.478], [3.202, 3.692, 9.126], [3.197, 3.702, 5.888]]}}, "second_layer": {"material": "ZnO", "cell": "four atoms", "unstrained_a_by_Vegards_law_A": 3.228, "mean_strain_in_plane_percent": -0.74, "strain_along_growth_axis_percent": 0.72, "mean_tensile_stress_in_plane_GPa": -1.7, "mean_bond_lengths_A": {"Zn–O": 1.964}, "band_gap_eV": {"HSE06": 2.486, "HSE06 with spin–orbit coupling": 2.467}, "HSE06_valleys_above_conduction_edge_eV": {"Γ": [0.0], "U": [4.81, 4.81, 4.81], "M": [5.39, 5.39, 5.39], "K": [6.72]}, "r2SCAN_splitting_of_top_two_valence_bands_eV": 0.033, "structure_before_relaxing": {"cell_A": [[3.204, 0.0, 0.0], [-1.602, 2.775, 0.0], [0.0, 0.0, 5.237]], "symbols": ["Zn", "O", "Zn", "O"], "positions_A": [[0.0, 1.85, 1.309], [0.0, 1.85, 3.273], [1.602, 0.925, 3.928], [1.602, 0.925, 0.655]]}, "structure_after_relaxing": {"cell_A": [[3.204, 0.0, 0.0], [-1.602, 2.775, 0.0], [0.0, 0.0, 5.252]], "symbols": ["Zn", "O", "Zn", "O"], "positions_A": [[0.0, 1.85, 1.314], [0.0, 1.85, 3.282], [1.602, 0.925, 3.939], [1.602, 0.925, 0.656]]}}, "superlattice_before_relaxing": {"cell_A": [[6.408, 0.0, 0.0], [-3.204, 5.549, 0.0], [0.0, 0.0, 31.426]], "symbols": ["Mg", "O", "Zn", "O", "Zn", "O", "Mg", "O", "Zn", "O", "Mg", "O", "Zn", "O", "Zn", "O", "Zn", "O", "Zn", "O", "Zn", "O", "Mg", "O", "Zn", "O", "Zn", "O", "Mg", "O", "Mg", "O", "Mg", "O", "Zn", "O", "Zn", "O", "Mg", "O", "Zn", "O", "Zn", "O", "Zn", "O", "Zn", "O", "Zn", "O", "Zn", "O", "Zn", "O", "Zn", "O", "Zn", "O", "Zn", "O", "Zn", "O", "Zn", "O", "Zn", "O", "Zn", "O", "Zn", "O", "Zn", "O", "Zn", "O", "Zn", "O", "Zn", "O", "Zn", "O", "Zn", "O", "Zn", "O", "Zn", "O", "Zn", "O", "Zn", "O", "Zn", "O", "Zn", "O", "Zn", "O"], "positions_A": [[0.0, 1.841, 1.297], [-0.001, 1.863, 3.254], [1.584, 0.924, 3.924], [1.589, 0.93, 0.63], [-0.009, 1.869, 6.544], [-0.002, 1.843, 8.517], [1.609, 0.924, 9.114], [1.596, 0.922, 5.899], [-1.606, 4.635, 1.294], [-1.597, 4.624, 3.269], [-0.006, 3.698, 3.905], [0.003, 3.691, 0.672], [-1.592, 4.605, 6.535], [-1.608, 4.623, 8.507], [0.014, 3.712, 9.137], [0.011, 3.705, 5.862], [3.202, 1.835, 1.297], [3.199, 1.843, 3.271], [4.818, 0.933, 3.922], [4.816, 0.928, 0.638], [3.209, 1.853, 6.535], [3.204, 1.849, 8.508], [4.797, 0.922, 9.123], [4.808, 0.917, 5.896], [1.606, 4.636, 1.312], [1.594, 4.624, 3.287], [3.209, 3.701, 3.91], [3.201, 3.696, 0.642], [1.597, 4.621, 6.518], [1.619, 4.631, 8.478], [3.202, 3.692, 9.126], [3.197, 3.702, 5.888], [0.0, 1.841, 11.745], [-0.001, 1.863, 13.702], [1.584, 0.924, 14.372], [1.589, 0.93, 11.078], [-1.606, 4.635, 11.741], [-1.597, 4.624, 13.716], [-0.006, 3.698, 14.353], [0.003, 3.691, 11.119], [3.202, 1.835, 11.744], [3.199, 1.843, 13.718], [4.818, 0.933, 14.369], [4.816, 0.928, 11.086], [1.606, 4.636, 11.76], [1.594, 4.624, 13.734], [3.209, 3.701, 14.358], [3.201, 3.696, 11.089], [0.0, 1.85, 16.985], [-0.0, 1.85, 18.953], [1.602, 0.925, 19.61], [1.602, 0.925, 16.327], [0.0, 1.85, 22.236], [-0.0, 1.85, 24.204], [1.602, 0.925, 24.862], [1.602, 0.925, 21.578], [0.0, 1.85, 27.488], [-0.0, 1.85, 29.456], [1.602, 0.925, 30.114], [1.602, 0.925, 26.83], [-1.602, 4.625, 16.985], [-1.602, 4.625, 18.953], [-0.0, 3.7, 19.61], [-0.0, 3.7, 16.327], [-1.602, 4.625, 22.236], [-1.602, 4.625, 24.204], [-0.0, 3.7, 24.862], [-0.0, 3.7, 21.578], [-1.602, 4.625, 27.488], [-1.602, 4.625, 29.456], [-0.0, 3.7, 30.114], [-0.0, 3.7, 26.83], [3.204, 1.85, 16.985], [3.204, 1.85, 18.953], [4.806, 0.925, 19.61], [4.806, 0.925, 16.327], [3.204, 1.85, 22.236], [3.204, 1.85, 24.204], [4.806, 0.925, 24.862], [4.806, 0.925, 21.578], [3.204, 1.85, 27.488], [3.204, 1.85, 29.456], [4.806, 0.925, 30.114], [4.806, 0.925, 26.83], [1.602, 4.625, 16.985], [1.602, 4.625, 18.953], [3.204, 3.7, 19.61], [3.204, 3.7, 16.327], [1.602, 4.625, 22.236], [1.602, 4.625, 24.204], [3.204, 3.7, 24.862], [3.204, 3.7, 21.578], [1.602, 4.625, 27.488], [1.602, 4.625, 29.456], [3.204, 3.7, 30.114], [3.204, 3.7, 26.83]]}, "superlattice_after_relaxing": {"cell_A": [[6.408, 0.0, 0.0], [-3.204, 5.549, 0.0], [0.0, 0.0, 31.426]], "symbols": ["Mg", "O", "Zn", "O", "Zn", "O", "Mg", "O", "Zn", "O", "Mg", "O", "Zn", "O", "Zn", "O", "Zn", "O", "Zn", "O", "Zn", "O", "Mg", "O", "Zn", "O", "Zn", "O", "Mg", "O", "Mg", "O", "Mg", "O", "Zn", "O", "Zn", "O", "Mg", "O", "Zn", "O", "Zn", "O", "Zn", "O", "Zn", "O", "Zn", "O", "Zn", "O", "Zn", "O", "Zn", "O", "Zn", "O", "Zn", "O", "Zn", "O", "Zn", "O", "Zn", "O", "Zn", "O", "Zn", "O", "Zn", "O", "Zn", "O", "Zn", "O", "Zn", "O", "Zn", "O", "Zn", "O", "Zn", "O", "Zn", "O", "Zn", "O", "Zn", "O", "Zn", "O", "Zn", "O", "Zn", "O"], "positions_A": [[-0.003, 1.837, 1.291], [-0.006, 1.861, 3.245], [1.58, 0.921, 3.92], [1.588, 0.924, 0.651], [-0.012, 1.863, 6.549], [0.0, 1.834, 8.52], [1.615, 0.922, 9.117], [1.594, 0.921, 5.894], [-1.602, 4.624, 1.295], [-1.598, 4.616, 3.269], [-0.014, 3.689, 3.911], [-0.001, 3.679, 0.667], [-1.596, 4.605, 6.538], [-1.611, 4.624, 8.507], [0.013, 3.707, 9.136], [0.008, 3.701, 5.864], [3.201, 1.833, 1.297], [3.197, 1.841, 3.269], [4.815, 0.927, 3.921], [4.814, 0.922, 0.655], [3.207, 1.85, 6.538], [3.207, 1.847, 8.509], [4.796, 0.918, 9.124], [4.806, 0.909, 5.894], [1.594, 4.624, 1.312], [1.582, 4.615, 3.286], [3.203, 3.699, 3.915], [3.198, 3.693, 0.655], [1.592, 4.616, 6.523], [1.62, 4.63, 8.477], [3.202, 3.69, 9.124], [3.19, 3.702, 5.89], [0.003, 1.843, 11.744], [0.002, 1.877, 13.696], [1.588, 0.932, 14.36], [1.591, 0.934, 11.075], [-1.602, 4.637, 11.743], [-1.589, 4.626, 13.716], [0.002, 3.707, 14.36], [0.005, 3.689, 11.113], [3.206, 1.84, 11.741], [3.205, 1.852, 13.711], [4.823, 0.934, 14.36], [4.822, 0.932, 11.08], [1.608, 4.637, 11.753], [1.593, 4.627, 13.722], [3.207, 3.711, 14.355], [3.205, 3.7, 11.081], [0.001, 1.861, 16.991], [0.001, 1.853, 18.96], [1.603, 0.927, 19.614], [1.601, 0.928, 16.331], [0.001, 1.853, 22.235], [0.001, 1.851, 24.204], [1.602, 0.927, 24.858], [1.604, 0.928, 21.583], [-0.0, 1.851, 27.487], [-0.002, 1.849, 29.46], [1.606, 0.921, 30.11], [1.601, 0.925, 26.829], [-1.597, 4.625, 16.989], [-1.601, 4.627, 18.959], [0.001, 3.703, 19.615], [0.001, 3.703, 16.316], [-1.601, 4.628, 22.235], [-1.601, 4.626, 24.204], [0.001, 3.701, 24.858], [0.002, 3.703, 21.583], [-1.602, 4.624, 27.484], [-1.602, 4.621, 29.455], [-0.0, 3.702, 30.117], [0.0, 3.699, 26.828], [3.205, 1.853, 16.986], [3.205, 1.852, 18.957], [4.807, 0.927, 19.613], [4.809, 0.929, 16.333], [3.206, 1.853, 22.236], [3.205, 1.851, 24.205], [4.807, 0.927, 24.858], [4.807, 0.928, 21.582], [3.204, 1.85, 27.482], [3.204, 1.849, 29.452], [4.8, 0.92, 30.112], [4.807, 0.926, 26.829], [1.599, 4.625, 16.987], [1.603, 4.627, 18.958], [3.205, 3.702, 19.613], [3.205, 3.703, 16.331], [1.604, 4.628, 22.235], [1.603, 4.626, 24.204], [3.205, 3.701, 24.857], [3.206, 3.703, 21.582], [1.602, 4.625, 27.483], [1.6, 4.622, 29.453], [3.202, 3.697, 30.111], [3.204, 3.7, 26.828]]}, "run_times": ["r²SCAN+rVV10 relaxation of a strained layer in VASP, 2 runs (4 to 32 atoms): 95 to 1,728 s each on 16 vCPUs (AMD EPYC, Intel Xeon).", "r²SCAN and HSE06 levels of a strained layer in VASP, 2 runs (4 to 32 atoms): 540 to 3,607 s each on 16 vCPUs (AMD EPYC).", "r²SCAN levels of a strained layer, without and with spin–orbit coupling, in VASP, 2 runs (4 to 32 atoms): 61 to 708 s each on 16 vCPUs (AMD EPYC, Intel Xeon).", "r²SCAN relaxation of the superlattice in VASP, 2 runs (96 atoms): 1,241 to 2,154 s each on 60 vCPUs (AMD EPYC)."]}